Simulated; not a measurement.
{"formula": "Ca2Ru2B2C", "space_group": "C2/m", "property": "electric field gradients and quadrupole couplings", "method": {"name": "r²SCAN", "program": "dft", "known_error": "In our tests on 74 crystals, 83 quadrupole couplings of various elements lay typically 10% from the measured ones, and within 25% four times in five, though small ones can be far off."}, "notes": ["The gradients are for atoms at rest. Vzz is the tensor's principal value of largest size. A coupling is the size of eQVzz/h, for the isotope's tabulated quadrupole moment Q (Stone, IAEA, INDC(NDS)-0833, 2021)."], "caution": "Some of these results are doubtful; see the notes after them.", "structure": {"cell": {"a": 10.8, "b": 3.752, "c": 6.76, "beta": 126.65}, "sites": [["Ca", "4i", 0.4322, 0, 0.6784], ["Ru", "4i", 0.1994, 0, 0.0882], ["B", "4i", 0.2039, 0, 0.7781], ["C", "2a", 0, 0, 0]], "relaxed_in": "r²SCAN", "starting_structure": "a calculated one from the Alexandria database"}, "values": {"sites": {"Ca": {"Vzz_1e21_V_per_m2": -1.48, "asymmetry": 0.18, "isotope": "43Ca", "quadrupole_coupling_size_MHz": 1.46, "highest_NQR_line_MHz": 0.311}, "Ru": {"Vzz_1e21_V_per_m2": 9.21, "asymmetry": 0.06, "isotope": "101Ru", "quadrupole_coupling_size_MHz": 102, "highest_NQR_line_MHz": 30.7}, "B": {"Vzz_1e21_V_per_m2": 1.27, "asymmetry": 0.96, "Vzz_axis": "at 65° to its shortest bond (to Ru)", "isotope": "11B", "quadrupole_coupling_size_MHz": 1.25, "highest_NQR_line_MHz": 0.714}, "C": {"Vzz_1e21_V_per_m2": -2.59, "asymmetry": 0.58}}}, "ground_state": {"method": "r²SCAN", "program": "dft", "energy_above_hull_meV_per_atom": 36, "magnetic_order": "none"}, "notes_on_the_results": {"notes": ["By Löwdin's projections, B's p orbital along the axis of Vzz holds 0.75 electrons, and the two across it 0.89 each on average. These counts move charge from anions to cations, so they compare only between sites with like neighbours, and to about 0.03 electron. In our tests an imbalance of under 0.2 electron followed the gradient poorly.", "At Ca, Ru and C, a coarser mesh of k-points may change the gradient by up to a quarter, or by 0.04 × 10²¹ V/m² where it is small.", "Where the asymmetry is near 1, Vzz's sign and axis say little."]}, "run_times": {"this_property": ["r²SCAN single point with electric field gradients, 2 runs (7 atoms): 12 s (1,728 k-points) and 19 s (3,600 k-points) on 16 vCPUs (AMD EPYC).", "r²SCAN single point (7 atoms, 882 k-points): 10 s on 16 vCPUs (AMD EPYC).", "Together these used 11 vCPU-minutes."]}}